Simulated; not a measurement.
{"formula": "Mg30ZnFeO32", "space_group": "P4/mmm", "property": "Bader charges", "method": {"name": "r²SCAN+U (U = 2.5 eV on Fe), with Bader's analysis of the density", "program": "our DFT code", "known_error": "In our tests on over 100 crystals, our DFT code's and VASP's mean charges of an element differed by 0.01 e in the median, and by about 0.3 e at most, in perchlorates, where our DFT code's match a calculation with all the electrons."}, "notes": ["Sites are numbered by element in the order of the structure's list, and are given only where an element's atoms differ by 0.05 e or more.", "A Bader charge is not an oxidation state: in a salt it's usually smaller, and in an alloy it also counts how the atoms share the space.", "Our own script averages the atoms' charges, and gives any maximum of the density on a bond between two like atoms of a non-metal or metalloid to those atoms.", "The remaining notes are on the crystal's structure and ground state.", "In our tests on oxides, the gap in r²SCAN with a U missed measured ones by 0.5 eV on average, and was about as often too wide as too narrow.", "r²SCAN+U can choose the wrong magnetic order, or give one to a crystal that really has none."], "caution": "The crystal's structure or ground state is in some doubt; see the notes after the results.", "structure": {"cell": {"a": 8.419, "c": 8.431}, "sites": [["Mg", "1a", 0, 0, 0], ["Mg", "1c", 0.5, 0.5, 0], ["Mg", "2e", 0, 0.5, 0.5], ["Mg", "2f", 0, 0.5, 0], ["Mg", "4j", 0.25, 0.25, 0], ["Mg", "4k", 0.2493, 0.2493, 0.5], ["Mg", "8s", 0.25, 0, 0.25], ["Mg", "8t", 0.25, 0.5, 0.2495], ["Zn", "1b", 0, 0, 0.5], ["Fe", "1d", 0.5, 0.5, 0.5], ["O", "2g", 0, 0, 0.2471], ["O", "2h", 0.5, 0.5, 0.2434], ["O", "4i", 0, 0.5, 0.2497], ["O", "4l", 0.25, 0, 0], ["O", "4m", 0.2525, 0, 0.5], ["O", "4n", 0.2491, 0.5, 0], ["O", "4o", 0.2466, 0.5, 0.5], ["O", "8r", 0.25, 0.25, 0.2505]], "relaxed_in": "r²SCAN+U (U = 2.5 eV on Fe)", "starting_structure": "a calculated one from the Materials Project"}, "values": {"mean_charges_e": {"Mg": 1.74, "Zn": 1.3, "Fe": 1.39, "O": -1.72}, "charges_of_unlike_sites_e": {"O1": -1.67, "O2": -1.69, "O3": -1.74, "O4": -1.74, "O5": -1.67, "O6": -1.74, "O7": -1.69, "O8": -1.74}, "mean_basin_volumes_Å3": {"Mg": 4.5, "Zn": 8.5, "Fe": 9.0, "O": 14.0}}, "ground_state": {"method": "r²SCAN+U", "program": "our DFT code", "energy_above_hull_meV_per_atom": 5, "magnetic_order": "ferromagnetic", "kind_of_order_is_decided_in_this_method": false}, "notes_on_the_results": {"notes": ["The remaining notes are on the crystal's structure and ground state.", "The lowest calculated mixture of competing phases rests on the fitted energy of Fe, with which that metal's compounds are usually off by 0.1 eV for each of its atoms, and seldom by over 0.3. Alloys and other metal-rich compounds of Fe are left out in r²SCAN+U, and one of them might lower the mixture.", "The magnetic order is undecided, since the lowest states are too close to rank with confidence. The spins lie 8.4 Å or more apart and hardly couple, so they would be paramagnetic at all but the lowest temperatures."]}, "run_times": {"this_property": ["Our DFT code, r²SCAN+U single point with Bader charges (64 atoms, 96 k-points, spin-polarised): 2.1 min on 16 vCPUs (AMD EPYC)."]}}